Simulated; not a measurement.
{"formula": "FePt5", "space_group": "P-62m", "property": "plasma frequency and Fermi velocity", "method": {"name": "r²SCAN", "program": "The DFT code and BoltzTraP2 26.3.1", "known_error": "In our tests on 28 metals, its plasma frequencies missed the measured ones by 13% in the median and were mostly too high, most of all in the magnets Fe and FeSn, at 1.7 and 2.6 times the measured."}, "notes": ["BoltzTraP2 interpolated the bands from 1125 irreducible k-points. The sums over the Fermi surface are at 300 K, without spin–orbit coupling. The plasma frequency is Drude's, unscreened. All electrons are taken to have one mean free path λ, which isn't calculated. Correlations that make electrons heavier are left out.", "These are the figures of the magnetic order that is given, and can change much with that order.", "The remaining notes are on the crystal's structure and ground state.", "r²SCAN puts the magnetic metals Cr, Fe and Co too low in energy beside many of their compounds, so one that has been made can seem unstable, most of all where that element is among its competing phases.", "r²SCAN can give a metal moments that are too large, or that the real one lacks, and can choose the wrong order."], "values": {"plasma_frequency_eV": 4.98, "rms_fermi_velocity_1e5_m_per_s": 4.61, "resistivity_times_mean_free_path_1e-16_ohm_m2": 11.0, "lowest_plasma_frequency_eV": 4.84, "highest_plasma_frequency_eV": 5.05, "resistivity_times_mean_free_path_along_best_axis_1e-16_ohm_m2": 9.88, "resistivity_times_mean_free_path_along_worst_axis_1e-16_ohm_m2": 11.7, "spin_polarisation_of_current_percent": 27}, "structure": {"cell": {"a": 4.789, "c": 4.523}, "sites": [["Fe", "1a", 0, 0, 0], ["Pt", "2c", "1/3", "2/3", 0], ["Pt", "3g", 0.3325, 0, 0.5]], "relaxed_in": "r²SCAN", "starting_structure": "a calculated one from the Alexandria database"}, "ground_state": {"method": "r²SCAN", "program": "dft", "energy_above_hull_meV_per_atom": 82, "magnetic_order": "ferromagnetic"}, "notes_on_the_results": {"notes": ["The plasma frequency is 5.05 eV in the ab plane and 4.84 along c, with a root mean square of 4.98.", "The resistivity times λ is 11.7 × 10⁻¹⁶ Ω m² in the ab plane and 9.88 along c, with a harmonic mean of 11.0.", "The mean plasma frequency is 3.97 eV for the majority spin and 3.01 eV for the minority spin, which add in squares. In these sums the two spins have 0.20 and 0.47 states per eV and atom, with root-mean-square velocities of 6.72 and 3.32 × 10⁵ m/s. With one relaxation time, the current's spin polarisation is 27%, in favour of the majority spin.", "The remaining notes are on the crystal's structure and ground state.", "The crystal lies 82 meV per atom above another structure of this formula, one from OQMD in space group Cmmm."]}, "run_times": {"this_property": ["r²SCAN single point with band energies (6 atoms, 11×11×11 k-mesh, bands at 84 k-points, spin-polarised): 39 s on 4 vCPUs (AMD EPYC).", "r²SCAN single point with band energies, 7 runs (6 atoms, 11×11×11 k-mesh, spin-polarised): from 18 s (bands at 440 k-points) to 29 s (bands at 562 k-points) on 16 vCPUs, summing to 2.9 min.", "BoltzTraP2, band interpolation and Boltzmann transport, 4 runs (6 atoms): from 22 s (15 bands, 84 irreducible k-points) to 43 s (16 bands, 1,125 irreducible k-points) on 4 vCPUs (AMD EPYC), summing to 1.9 min.", "Together these used 56 vCPU-minutes."]}}